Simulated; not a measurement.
{"formula": "HfCrGe", "space_group": "I4/mmm", "property": "optical response and colour of a metal", "method": {"name": "r²SCAN", "program": "dft", "known_error": "In our tests on 21 metals, its reflectance near 633 nm missed the measured one by 4 percentage points in the median, but by 19 to 28 in copper, TiN and AuAl₂, and in an earlier test by 38 in VN."}, "notes": ["The spectrum is that of independent particles, without local fields or spin–orbit coupling. The free electrons' damping isn't calculated, but taken as 0.1 eV. The transitions between bands are smeared by 0.1 eV, and their lifetimes, which would smooth peaks and dips, are left out.", "A reflectance is a flat surface's at normal incidence, and the colour is that of its mirror reflection in daylight. They and ε are means over polarisations. The film is free-standing and has that mean ε, and the sunlight is AM1.5G. The sphere is far smaller than the wavelength, and a value for a range is a mean over photon energy.", "These are the figures of the magnetic order that is given, and can change much with that order. The plasma energy and colour can be far off if the moments are false.", "The lowest plasmon is taken as the first energy at which ε₁ rises through zero with an ε₂ under 2, or under 5 if that zero is sharp. The strongest peak of energy loss can lie far higher. Over 8 eV ε₁ often grazes zero, so the plasmon can be many eV wide, and another zero could have counted. Its energy hasn't been tested against measurement.", "The remaining notes are on the crystal's structure and ground state.", "r²SCAN can give a metal moments that are too large, or that the real one lacks, and can choose the wrong order.", "r²SCAN's large moments on Cr made several metals' volumes over 5% too large in our tests."], "structure": {"cell": {"a": 3.763, "c": 14.236}, "sites": [["Hf", "4e", 0, 0, 0.1776], ["Cr", "4c", 0, 0.5, 0], ["Ge", "4e", 0, 0, 0.3718]], "relaxed_in": "r²SCAN", "starting_structure": "a calculated one from the Alexandria database"}, "values": {"unscreened_plasma_energy_of_free_electrons_eV": 3.39, "least_unscreened_plasma_energy_over_polarisations_eV": 2.56, "polarisation_of_plasmon_and_onset": "across c", "lowest_plasmon_eV": 18.02, "interband_onset_eV": null, "reflectance_percent": {"450 nm": 46, "550 nm": 49, "633 nm": 54, "650 nm": 54}, "permittivity_at_633_nm": {"ε1": 1.2, "ε2": 21}, "interband_ε2": {"0.5 eV": 25, "0.75 eV": 31, "1 eV": 29, "1.25 eV": 30, "1.5 eV": 24, "2 eV": 20, "3 eV": 13, "5 eV": 8.6}, "colour_CIELAB": {"L*": 75, "a*": 5, "b*": 4, "C*": 6}, "sunlight_absorbed_by_an_opaque_piece_percent": 47, "daylight_through_a_10_nm_film_percent": 27, "width_of_hyperbolic_range_eV": 0.0, "absorption_of_a_small_sphere_in_water_um2_per_um3": {"400 to 700 nm": 15, "700 to 1350 nm": 4.8}, "mean_interband_ε2_from_800_to_2500_nm": 28}, "ground_state": {"method": "r²SCAN", "program": "dft", "energy_above_hull_meV_per_atom": 0, "magnetic_order": "antiferromagnetic"}, "notes_on_the_results": {"notes": ["The free electrons' plasma energy is 3.39 eV (3.7 across c and 2.6 along c). The plasmon is given for light polarised across c, where the crystal conducts best. That polarisation's ε₁ first rises through zero at 0.66 eV, but with an ε₂ of 25 that is too damped to count as a plasmon. The lowest zero that is sharp, or has little loss, is the plasmon at 18.02 eV.", "Up to 8 eV, the mean ε₂ of the transitions between bands has local peaks of 31 at 0.8 eV and 11 at 7.3 eV. For light polarised across c, the ε₂ of the transitions between bands is already over 1 at 0.3 eV, the lowest energy that is looked at, so no onset is given. A clear window, in which it stays under 1 just above the plasmon, is looked for only where the plasmon lies under 5 eV.", "At 633 nm, by axis, ε is −1.7 + 21i across c and 6.9 + 20i along c. Depending on the polarisation, it reflects 56% across c and 50% along c, a contrast of 6 points.", "The absorption of a small sphere of it in water has no strong, clear peak between 0.5 and 5 eV, but rises to 54 μm² per μm³ by 5 eV. The sphere's plasmon needs ε₁ near −3.5 and a small ε₂.", "From 2.79 eV to 3.39 eV, ε₁ is negative for one polarisation and positive for another, and that is the widest of several such stretches. But to count as hyperbolic it has to be larger in size than ε₂ in both, and no such range is 0.05 eV wide. Within that stretch it comes nearest at 2.96 eV, where ε is 4.6 + 12i across c and −3.2 + 15i along c."]}, "run_times": {"this_property": ["r²SCAN single point with independent-particle optics (6 atoms, 1,125 k-points, 106 bands, k·p interpolation between the k-points, spin-polarised): 70 s on 16 vCPUs (Intel Xeon)."]}}